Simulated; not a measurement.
{"formula": "MgHfO3", "space_group": "R3c", "property": "refractive index and optical absorption", "method": {"name": "r²SCAN by independent particles, moved to HSE06's gap, without excitons, local fields, phonons or spin–orbit coupling", "program": "dft", "known_error": "In our tests on 54 crystals with direct gaps over 1.2 eV, it missed the refractive index measured below the gap by 3% on average, while Abbe numbers were about a quarter too high, and absorption near the edge was often only half the measured."}, "notes": ["The onsets share the error of HSE06's gap. In our tests on 19 crystals other than halides to which it gave over 6 eV, HSE06 missed the measured gap, mostly an edge of absorption, by 0.65 eV on average, and was usually too narrow.", "The remaining notes are on the crystal's structure and ground state.", "The gap in r²SCAN is typically 20 to 30% too narrow, by our tests."], "values": {"refractive_index_at_long_wavelengths": 1.91, "electronic_permittivity": 3.65, "refractive_index_at_589_nm": 1.94, "refractive_index_at_589_nm_by_polarisation": {"across c": 1.95, "along c": 1.91}, "birefringence_at_long_wavelengths": 0.037, "birefringence_at_589_nm": 0.039, "abbe_number": 50, "onset_of_direct_absorption_at_1_per_μm_eV": 6.95, "onset_above_band_gap_eV": 0.02, "onset_of_direct_absorption_at_10_per_μm_eV": 7.09, "direct_absorption_at_589_nm_per_μm": 0, "efficiency_of_an_ideal_solar_cell_0.5_μm_thick_by_direct_absorption_percent": 0.0}, "structure": {"cell": {"a": 5.263, "c": 14.209}, "sites": [["Mg", "6a", 0, 0, 0], ["Hf", "6a", 0, 0, 0.2107], ["O", "18b", 0.0346, 0.3617, 0.2741]], "relaxed_in": "r²SCAN", "starting_structure": "a calculated one, made by putting other elements into a structure from the Materials Project or the Crystallography Open Database and relaxing it with the learned potential PET-OMat"}, "ground_state": {"method": "r²SCAN", "program": "dft", "energy_above_hull_meV_per_atom": 32, "magnetic_order": "none"}, "notes_on_the_results": {"notes": ["Every transition is moved up by 1.02 eV, which makes the least direct gap 6.94 eV, as in HSE06. That is also its band gap, to within 0.02 eV.", "The transition across r²SCAN's least direct gap, at Γ, is allowed: its Kane energy 2|p|²/m is 5.7 eV, as a mean over polarisations (8.6 across c and 0.00 along c). That is summed over the 2 transitions within about 0.03 eV of the lowest.", "Some polarisation reaches 1 per μm at 6.94 eV, and at 7.03 eV all of them do, a spread of 0.09 eV. By axis, it is first reached at 6.94 eV across c and 7.03 eV along c.", "Up to 14 eV, the mean ε₂, smoothed, has peaks of 7.1 at 8.5 eV and 4.2 at 12.0 eV."]}, "run_times": {"this_property": ["HSE06 single point with band energies (10 atoms, 4×4×4 k-mesh, bands at 5 k-points): 27 s on 16 vCPUs (AMD EPYC).", "r²SCAN single point with independent-particle optics, 2 runs (10 atoms, 162 k-points): 12 s (1 k-point for the optics, 30 empty bands) and 8.1 min (39 empty bands) on 4 vCPUs (AMD EPYC).", "Together these used 40 vCPU-minutes."]}}